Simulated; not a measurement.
{"formula": "Ba2IrF8", "space_group": "C2/m", "property": "altermagnetism and spin splitting", "method": {"name": "r²SCAN", "program": "dft", "known_error": "Its classing of a given order agreed with a second analysis for all 137 antiferromagnets in our tests, so it is as sure as the calculated order and structure."}, "notes": ["These values belong to the calculated collinear order, which may well not be the real one, and another order would have others.", "The values leave out spin–orbit coupling.", "The remaining notes are on the crystal's structure and ground state.", "The magnetic orders were compared without spin–orbit coupling, which is strong on Ir, and can change which is lowest.", "r²SCAN can choose the wrong magnetic order, or give one to a crystal that really has none."], "caution": "The crystal's structure or ground state is in some doubt; see the notes after the results.", "values": {"is_altermagnet": false, "largest_spin_moment_within_a_sphere_μB": 0.5}, "structure": {"cell": {"a": 10.709, "b": 8.011, "c": 4.929, "beta": 109.76}, "sites": [["Ba", "4i", 0.3355, 0, 0.6393], ["Ir", "2a", 0, 0, 0], ["F", "4i", 0.1099, 0, 0.765], ["F", "4i", 0.411, 0, 0.1932], ["F", "8j", 0.1195, 0.1693, 0.2427]], "relaxed_in": "r²SCAN", "starting_structure": "a calculated one from the Alexandria database"}, "ground_state": {"method": "r²SCAN", "program": "dft", "energy_above_hull_meV_per_atom": 49, "magnetic_order": "antiferromagnetic"}, "notes_on_the_results": {"notes": ["In the calculated order, spins are opposed in all of the Ir–Ir pairs at 4.93 Å and in half at 6.69 Å. The real crystal's pattern can be another.", "It isn't an altermagnet, since a translation takes one spin's atoms to the other's, which makes the two spins' bands the same at every k-point. None of the orders that were searched is one.", "The remaining notes are on the crystal's structure and ground state.", "Without a U, the gap in r²SCAN of a compound with moments on an open d shell can be several times too narrow."]}}